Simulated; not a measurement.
{"formula": "TiCuIn", "space_group": "Cmcm", "property": "Bader charges", "method": {"name": "r²SCAN, with Bader's analysis of the density", "program": "our DFT code", "known_error": "In our tests on over 100 crystals, our DFT code's and VASP's mean charges of an element differed by 0.01 e in the median, and by about 0.3 e at most, in perchlorates, where our DFT code's match a calculation with all the electrons."}, "notes": ["A Bader charge is not an oxidation state: in a salt it's usually smaller, and in an alloy it also counts how the atoms share the space.", "Our own script averages the atoms' charges, and gives any maximum of the density on a bond between two like atoms of a non-metal or metalloid to those atoms.", "Electrons between the atoms, as in an electride, count as an atom's unless the density has a maximum there."], "caution": "The crystal's structure or ground state is in some doubt; see the notes after the results.", "values": {"mean_charges_e": {"Ti": 1.06, "Cu": -0.64, "In": -0.41}, "mean_basin_volumes_Å3": {"Ti": 12.6, "Cu": 15.6, "In": 21.0}}, "structure": {"cell": {"a": 4.271, "b": 10.818, "c": 4.254}, "sites": [["Ti", "4c", 0, 0.0958, 0.25], ["Cu", "4c", 0, 0.7541, 0.25], ["In", "4c", 0, 0.3998, 0.25]], "relaxed_in": "r²SCAN", "starting_structure": "a calculated one from the Open Quantum Materials Database"}, "ground_state": {"method": "r²SCAN", "program": "our DFT code", "energy_above_hull_meV_per_atom": 43, "magnetic_order": "antiferromagnetic", "kind_of_order_is_decided_in_this_method": false}, "notes_on_the_results": {"notes": ["The remaining notes are on the crystal's structure and ground state.", "The magnetic order is undecided, since the lowest states are too close to rank with confidence. DFT often gives a metal weak moments that the real one lacks, so this one's may not be real."]}, "run_times": {"this_property": ["Our DFT code, r²SCAN single point with Bader charges (12 atoms, 480 k-points, spin-polarised): 82 s on 16 vCPUs (AMD EPYC)."]}}